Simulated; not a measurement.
{"formula": "Fe6GaSi", "space_group": "P4/mmm", "property": "surface energy and work function", "of": {"face": "(1 0 1)", "terminations": ["half a plane of Fe, with 2 Fe at 0.79 Å, 2 Fe at 1.62 Å and GaSi at 2.44 Å beneath it as cut", "half a plane of Fe, with GaSi at 0.79 Å, 2 Fe at 1.62 Å and 2 Fe at 2.44 Å beneath it as cut"]}, "method": {"name": "r²SCAN on a slab", "program": "dft", "known_error": "In our r²SCAN tests on four faces of Fe and Ni, work functions were 0.25 to 1.0 eV too low, and Fe's mean surface energy matched measurement; other magnets' are untested."}, "notes": ["The slab was started in the crystal's magnetic order, and no other was tried at the face.", "The surface stress is rough: in our test on one face of a metal, it went from 0.8 to 1.9 N/m with the mesh and the thickness.", "The moments are sizes, for each element's outermost atoms, however deep those lie. Each is within a sphere whose radius is about 0.4 of its atom's shortest bond, so a change in that bond at the face changes the value by that alone.", "The cut leaves half of one plane on each side, and a face that ends in a whole plane can have very different values.", "The slab's two sides differ, so its energy and stress are their means, and any pair of numbers is in the order of the terminations.", "The slab is bare and stoichiometric. A learned potential (PET-OMat) chose its cut and starting positions, from which r²SCAN relaxed it, with its middle held. A reconstruction may have been missed, and no other thickness was tried.", "The remaining notes are on the crystal's structure and ground state.", "r²SCAN puts the magnetic metals Cr, Fe and Co too low in energy beside many of their compounds, so one that has been made can seem unstable, most of all where that element is among its competing phases.", "r²SCAN can give a metal moments that are too large, or that the real one lacks, and can choose the wrong order."], "caution": "The crystal's structure or ground state is in some doubt; see the notes after the results.", "structure": {"cell": {"a": 4.197, "c": 5.332}, "sites": [["Fe", "1a", 0, 0, 0], ["Fe", "1d", 0.5, 0.5, 0.5], ["Fe", "4i", 0, 0.5, 0.2402], ["Ga", "1b", 0, 0, 0.5], ["Si", "1c", 0.5, 0.5, 0]], "relaxed_in": "r²SCAN", "starting_structure": "a calculated one from the Open Quantum Materials Database", "slab": {"atoms": 32, "thickness_A": 13.2, "surface_cell": {"a": 4.2, "b": 6.79, "gamma": 90.0}}}, "values": {"mean_surface_energy_J_per_m2": 2.29, "work_function_eV": [4.08, 4.25], "mean_tensile_surface_stress_averaged_over_directions_N_per_m": 2.1, "outer_atoms_move_out_from_slab_middle_A": [{"Fe": -0.17}, {"Fe": -0.19}], "moment_within_spheres_of_topmost_atoms_μB": [{"Fe": 3.06}, {"Fe": 2.82}], "their_moment_within_spheres_in_the_crystal_μB": [{"Fe": 2.48}, {"Fe": 2.48}]}, "ground_state": {"method": "r²SCAN", "program": "dft", "energy_above_hull_meV_per_atom": 35, "magnetic_order": "ferromagnetic"}, "notes_on_the_results": {"notes": ["The cut breaks 28.1 Fe–Fe (2.46 to 2.77 Å), 24.6 Fe–Ga (2.51 to 2.97 Å) and 10.5 Fe–Si (2.46 to 2.67 Å) bonds per nm², for the two new faces together.", "Another cut of this face gives 2.32 J/m², as the mean of its two sides.", "Another cut of this face gives 2.34 J/m².", "The remaining notes are on the crystal's structure and ground state.", "Another structure of this formula, one built by analogy with a form of Ni₆GaSi, in space group P4/mmm too but with its atoms arranged differently, lies 33 meV per atom below the crystal."]}, "run_times": {"this_property": ["The learned potential PET-OMat, first guess at the structure, which DFT may not use (8 atoms): 9 s on 4 vCPUs (AMD EPYC).", "The learned potential PET-OMat, screening and relaxations of candidate slabs, 4 runs (at most 96 atoms): from 28 s (1 face) to 2.9 min (13 faces) on 16 vCPUs (AMD EPYC), summing to 5.2 min.", "r²SCAN relaxation in a fixed cell, 5 runs (spin-polarised, cell with vacuum): from 32 s (16 atoms, 81 k-points, 4 steps) to 5.9 min (64 atoms, 30 k-points, 7 steps) on 16 vCPUs (AMD EPYC), summing to 13 min.", "r²SCAN single point, 9 runs (spin-polarised): from 16 s (8 atoms, 13×13×13 k-mesh) to 4.4 min (64 atoms, 56 k-points, cell with vacuum) on 16 vCPUs (AMD EPYC), summing to 13 min.", "Together these used 8.3 vCPU-hours.", "These runs were for 5 cuts of its faces together."]}}